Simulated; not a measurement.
{"formula": "PtP2O6F2", "space_group": "P-3", "property": "electric field gradients and quadrupole couplings", "method": {"name": "r²SCAN+rVV10", "program": "dft", "known_error": "In our tests on 74 crystals, 83 quadrupole couplings of various elements lay typically 10% from the measured ones, and within 25% four times in five, though small ones can be far off."}, "notes": ["The gradients are for atoms at rest. Vzz is the tensor's principal value of largest size. A coupling is the size of eQVzz/h, for the isotope's tabulated quadrupole moment Q (Stone, IAEA, INDC(NDS)-0833, 2021).", "Spin–orbit coupling is left out, which can move the gradients at and beside Pt. In our tests it moved some heavy elements' by next to nothing, and Bi's in Bi₂Se₃ by over half.", "The remaining notes are on the crystal's structure and ground state.", "In our tests on compounds of Rh, Ir, Pd, Pt or Au with oxygen or a halogen, the gap in r²SCAN+rVV10 was typically 30 to 50% narrower than HSE06's, which may itself be too wide."], "values": {"sites": {"Pt": {"Vzz_1e21_V_per_m2": null}, "P": {"Vzz_1e21_V_per_m2": 4.15, "asymmetry": 0.0}, "O": {"Vzz_1e21_V_per_m2": 13.4, "asymmetry": 0.57, "Vzz_axis": "at 29° to its shortest bond (to P)", "isotope": "17O", "quadrupole_coupling_size_MHz": 8.32, "highest_NQR_line_MHz": 2.36}, "F": {"Vzz_1e21_V_per_m2": 17.3, "asymmetry": 0.0}}}, "structure": {"cell": {"a": 4.797, "c": 6.79}, "sites": [["Pt", "1a", 0, 0, 0], ["P", "2d", "1/3", "2/3", 0.2314], ["O", "6g", 0.0373, 0.3489, 0.1751], ["F", "2d", "1/3", "2/3", 0.4581]], "relaxed_in": "r²SCAN+rVV10", "starting_structure": "a calculated one from the Alexandria database"}, "ground_state": {"method": "r²SCAN+rVV10", "program": "dft", "energy_above_hull_meV_per_atom": 0, "magnetic_order": "none"}, "notes_on_the_results": {"notes": ["In 10²¹ V/m², Vzz comes out as −2.81 (asymmetry 0.00) at Pt. That isn't given as a value, since it's what is left of large parts that cancel, on which our codes have disagreed.", "By Löwdin's projections, O's p orbital along the axis of Vzz holds 1.47 electrons, and the two across it 1.78 each on average. These counts move charge from anions to cations, so they compare only between sites with like neighbours, and to about 0.03 electron. In our tests such counts followed large changes of a gradient, but not always those of about 10%."]}, "run_times": {"this_property": ["r²SCAN+rVV10 single point with electric field gradients (11 atoms, 294 k-points): 12 s on 4 vCPUs (AMD EPYC).", "r²SCAN+rVV10 single point (11 atoms, 294 k-points): 15 s on 4 vCPUs (AMD EPYC).", "Together these used 1.8 vCPU-minutes."]}}